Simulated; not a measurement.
{"formula": "Ca2Co2As2N", "space_group": "C2/m", "property": "relaxed structure and formation energy", "method": {"name": "r²SCAN", "program": "dft", "known_error": "On magnetic metals in our tests, it missed measured formation enthalpies by 0.08 eV per atom and volumes by 2% on average. Its competing phases and elements may have used any of our builds. Put on one zero, their energies agreed within 0.13 meV per atom in nine of ten, but about one magnetic run in fifty ended in another state."}, "notes": ["A learned potential took the relaxation's first steps, and DFT finished it. No distortion of lower symmetry was looked for, except any that an order of spins or orbitals brings, so the crystal may be unstable against one.", "The hull is built from a list of measured and predicted phases of these elements, in the same method. Most of those were relaxed by a learned potential and then loosely by DFT, which in a few left the potential's cell as it was.", "In our tests the cohesive energies of 22 transition metals missed by 0.4 eV per atom on average, and a compound carries its elements' errors in proportion.", "The states at the Fermi level are averaged over about 0.1 eV.", "Our list of phases has no other structure of this formula, so none was compared.", "A non-collinear magnetic order, of which none was calculated, may be lower.", "r²SCAN can give a metal moments that are too large, or that the real one lacks, and can choose the wrong order."], "caution": "Some of these results are doubtful; see the notes after them.", "values": {"formation_energy_eV_per_atom": -0.771, "energy_above_hull_meV_per_atom": 9, "cohesive_energy_eV_per_atom": 4.22, "band_gap_eV": 0.0, "states_at_fermi_level_per_eV_per_atom": 0.38, "unenhanced_sommerfeld_coefficient_mJ_per_K2_per_mol_of_atoms": 0.89, "density_g_per_cm3": 5.09, "volume_Å3_per_atom": 16.88, "magnetic_order": "antiferromagnetic", "kind_of_order_is_decided_in_this_method": true, "net_moment_μB_per_formula_unit": 0.0, "dimensions_of_bonding": 3, "is_polar": false, "nearest_neighbours_Å": {"Co–N": 1.78, "Co–As": 2.35, "Ca–N": 2.56}, "neighbours": {"Ca": "2 N at 2.56 Å (96° apart), 5 As (1 at 2.95, 2 at 3.09 and 2 at 3.17 Å) and 2 Co at 3.03 Å [1 more As at 3.79 Å]", "Co": "1 N at 1.78 Å and 3 As (1 at 2.35 and 2 at 2.38 Å) [CoNAs₃ tetrahedron, angles 106 to 113°]", "As": "3 Co (1 at 2.35 and 2 at 2.38 Å) and 5 Ca (1 at 2.95, 2 at 3.09 and 2 at 3.17 Å)", "N": "2 Co at 1.78 Å (180° apart) and 4 Ca at 2.56 Å"}, "shortest_distances_of_other_pairs_Å": {"Co–Co": 2.85, "Ca–Ca": 3.44}, "lowest_mixture_of_other_formulas": [{"formula": "CaCo2AsN", "space_group": "Cmcm", "share_of_atoms": 0.714, "formation_energy_eV_per_atom": -0.576, "structure_is_from": "Alexandria"}, {"formula": "CaAs", "space_group": "P-62m", "share_of_atoms": 0.286, "formation_energy_eV_per_atom": -1.288, "structure_is_from": "the Materials Project"}], "energy_above_that_mixture_meV_per_atom": 9}, "structure": {"cell": {"a": 10.981, "b": 3.791, "c": 6.823, "beta": 123.73}, "sites": [["Ca", "4i", 0.4456, 0, 0.7101], ["Co", "4i", 0.1809, 0, 0.0633], ["As", "4i", 0.1789, 0, 0.7166], ["N", "2a", 0, 0, 0]], "relaxed_in": "r²SCAN", "before_relaxation": {"source": "a calculated one from the Alexandria database", "space_group": "C2/m", "cell": {"a": 11.034, "b": 3.834, "c": 6.827, "beta": 125.2}, "sites": [["Ca", "4i", 0.443, 0, 0.7072], ["Co", "4i", 0.1794, 0, 0.0677], ["As", "4i", 0.1786, 0, 0.7213], ["N", "2a", 0, 0, 0]]}}, "notes_on_the_results": {"notes": ["Through its 5 As and 2 N, Ca shares faces with 3 Ca, edges with 5 Ca and 6 Co, and corners with 6 Ca and 7 Co. Through its 3 As and 1 N, Co shares edges with 6 Ca and 2 Co, and corners with 7 Ca and 3 Co (Co–N/As–Co 106 to 180°).", "The formation energy is relative to fcc Ca, ferromagnetic fcc Co (lower in r²SCAN than its usual form), black As (not its usual form) and N₂ molecules.", "In its magnetic order, a distortion strains the crystal by up to 0.8% and shifts atoms by up to 0.04 Å, which is averaged out in the structure that is given."]}, "run_times": {"relaxation_and_ground_state": ["The learned potential PET-OMat, first guess at the structure, which DFT may not use (7 atoms): 10 s on 4 vCPUs (AMD EPYC).", "r²SCAN single point, 2 runs (7 atoms): 12 s (100 k-points, spin-polarised) and 12 s (432 k-points, light settings) on 4 vCPUs (AMD EPYC).", "r²SCAN single point, 23 runs (spin-polarised): from 9 s (7 atoms, 480 k-points, light settings) to 71 s (28 atoms, 288 k-points) on 16 vCPUs (AMD EPYC), summing to 8.9 min.", "r²SCAN relaxation, 6 runs (spin-polarised): from 17 s (7 atoms, 320 k-points, 7 steps) to 60 s (28 atoms, 90 k-points, 6 steps) on 16 vCPUs (AMD EPYC), summing to 3.3 min.", "r²SCAN single point with band energies (14 atoms, 576 k-points, bands at 474 k-points, spin-polarised): 1.9 min on 16 vCPUs (AMD EPYC).", "Together these used 3.8 vCPU-hours."]}}